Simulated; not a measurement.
{"formula": "CrB", "space_group": "I4_1/amd", "property": "vacancy", "of": {"defect": "Cr vacancy", "charge": 0}, "method": {"name": "r²SCAN supercell, relaxed in a fixed cell", "program": "dft", "known_error": "In 25 pure metals the vacancy's energy was 0.3 eV from the measured one on average and up to 1.1 eV off; no alloy or metallic compound was checked, and of magnetic compounds only two oxides, whose O vacancies were 0.3 and 0.9 eV too high."}, "caution": "The crystal's structure or ground state is in some doubt; see the notes after the results.", "values": {"formation_energy_with_its_atom_put_in_its_element_eV": null, "element_as": null, "change_of_net_moment_muB": null}, "structure": {"origin_choice": 2, "cell": {"a": 2.907, "c": 15.594}, "sites": [["Cr", "8e", 0, 0.25, 0.0724], ["B", "8e", 0, 0.25, 0.2174]], "relaxed_in": "r²SCAN", "starting_structure": "a calculated one from the Materials Project"}, "ground_state": {"method": "r²SCAN", "program": "dft", "energy_above_hull_meV_per_atom": 0, "magnetic_order": "antiferromagnetic", "kind_of_order_is_decided_in_this_method": false}, "notes_on_the_results": {"notes": ["Its energy isn't settled. It changes the moments of atoms over 5.1 Å away by up to 0.7 μB, so the supercell has left the crystal's magnetic state. In a supercell of 96 atoms that repeats every 9.2 Å, the calculation gave 2.38 eV for the vacancy, against antiferromagnetic bcc Cr (space group Im-3m). The cell's net moment changed by 0.61 μB. A lone vacancy's energy in this crystal may be very different, so nothing here counts as a value. A learned potential (PET-OMat) gave DFT its first guess.", "The remaining notes are on the crystal's structure and ground state.", "The magnetic order is undecided, since the lowest states are too close to rank with confidence. DFT often gives a metal weak moments that the real one lacks, so this one's may not be real."]}, "run_times": {"this_property": ["The learned potential PET-OMat, relaxations of a supercell with a vacancy (95 atoms, 1 defect position): 36 s on 16 vCPUs (AMD EPYC).", "r²SCAN relaxation in a fixed cell, 2 runs (3×3×3 k-mesh, spin-polarised, 5 steps): 6.5 min (96 atoms) and 13 min (95 atoms) on 16 vCPUs (AMD EPYC).", "r²SCAN single point, 3 runs (spin-polarised): from 10 s (16 atoms, 162 k-points) to 8.4 min (95 atoms, 3×3×3 k-mesh) on 16 vCPUs (AMD EPYC), summing to 11 min.", "r²SCAN single point (95 atoms, 210 k-points, spin-polarised): 17 min on 32 vCPUs (AMD EPYC).", "Together these used 17 vCPU-hours.", "Its runs, timed or not, include those on the perfect crystal, but not any shared ones behind its element's energy."]}}